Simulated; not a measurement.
{"formula": "CsSnIO6", "space_group": "P312", "property": "relaxed structure and formation energy", "method": {"name": "r²SCAN", "program": "our DFT code", "known_error": "On oxides and halides in our tests, it missed measured formation enthalpies by 0.07 eV per atom and volumes by 1% on average. Its competing phases and elements may have used any of our builds. Put on one zero, their energies agreed within 0.13 meV per atom in nine of ten, but about one magnetic run in fifty ended in another state."}, "notes": ["A learned potential took the relaxation's first steps, and DFT finished it. No distortion of lower symmetry was looked for, except any that an order of spins or orbitals brings, so the crystal may be unstable against one.", "The values with spin–orbit coupling rest on a further run, with no atom moved. All the others leave it out. In our tests on six compounds, our DFT code and VASP differed by 0.01 eV per atom on average in the coupling's effect on the formation energy.", "The hull is built from a list of measured and predicted phases of these elements, in the same method. Most of those were relaxed by a learned potential and then loosely by DFT, which in a few left the potential's cell as it was.", "The formation energy is relative to bcc Cs, grey Sn, solid I₂ and O₂ molecules.", "Our list of phases has no other structure of this formula, so none was compared.", "The gap in r²SCAN is typically 20 to 30% too narrow, by our tests."], "structure": {"cell": {"a": 5.313, "c": 6.794}, "sites": [["Cs", "1a", 0, 0, 0], ["Sn", "1d", "1/3", "2/3", 0.5], ["I", "1f", "2/3", "1/3", 0.5], ["O", "6l", 0.3956, 0.0254, 0.6613]], "relaxed_in": "r²SCAN", "before_relaxation": {"source": "a calculated one, made by putting other elements into a structure from the Materials Project or the Crystallography Open Database and relaxing it with the learned potential PET-OMat", "space_group": "P312", "cell": {"a": 5.398, "c": 6.791}, "sites": [["Cs", "1a", 0, 0, 0], ["Sn", "1d", "1/3", "2/3", 0.5], ["I", "1f", "2/3", "1/3", 0.5], ["O", "6l", 0.3979, 0.0256, 0.6646]]}}, "values": {"formation_energy_eV_per_atom": -1.148, "energy_above_hull_meV_per_atom": 45, "cohesive_energy_eV_per_atom": 3.62, "band_gap_eV": 3.08, "gap_is_direct": false, "least_direct_gap_eV": 3.2, "density_g_per_cm3": 4.74, "volume_Å3_per_atom": 18.45, "magnetic_order": "none", "formation_energy_with_spin_orbit_eV_per_atom": -1.136, "band_gap_with_spin_orbit_eV": 3.08, "least_direct_gap_with_spin_orbit_eV": 3.2, "dimensions_of_bonding": 3, "is_polar": false, "nearest_neighbours_Å": {"I–O": 1.9, "Sn–O": 2.08, "Cs–O": 3.07}, "neighbours": {"Cs": "6 O at 3.07 Å", "Sn": "6 O at 2.08 Å [SnO₆ octahedron, angles 75 to 98°]", "I": "6 O at 1.90 Å [IO₆ octahedron, angles 83 to 98°]", "O": "1 I at 1.90 Å, 1 Sn at 2.08 Å (I–O–Sn 101°) and 1 Cs at 3.07 Å"}, "lowest_mixture_of_other_formulas": [{"formula": "CsIO3", "space_group": "Pmn2_1", "share_of_atoms": 0.556, "formation_energy_eV_per_atom": -1.02, "structure_is_from": "the Materials Project"}, {"formula": "SnO2", "space_group": "P4_2/mnm", "share_of_atoms": 0.333, "formation_energy_eV_per_atom": -1.869, "structure_is_from": "the Materials Project"}, {"formula": "O2", "space_group": "C2/m", "share_of_atoms": 0.111, "formation_energy_eV_per_atom": -0.028, "structure_is_from": "the Materials Project"}], "energy_above_that_mixture_meV_per_atom": 45}, "notes_on_the_results": {"notes": ["Through its 6 O, Sn shares edges with 3 I. Through its 6 O, I shares edges with 3 Sn. That count leaves out Cs.", "No moments survive from a start with parallel spins.", "The band gap is indirect, from a point near k = (0.34, 0.31, 0.39) to Γ. The least direct gap lies at Γ. Here k is in the reciprocal axes of the conventional cell."]}, "run_times": {"relaxation_and_ground_state": ["The learned potential PET-MAD, first guess at the structure, which DFT may not use (9 atoms): 10 s on 4 vCPUs (AMD EPYC).", "Our DFT code, r²SCAN single point, 3 runs (9 atoms): from 7 s (48 k-points) to 21 s (294 k-points) on 4 vCPUs (Intel Xeon), summing to 40 s.", "Our DFT code, r²SCAN relaxation (9 atoms, 81 k-points, 6 steps): 8 s on 4 vCPUs (AMD EPYC 9R45).", "Our DFT code, r²SCAN single point with band energies, 3 runs (9 atoms, 81 k-points): from 12 s (bands at 15 k-points) to 16 s (bands at 51 k-points) on 4 vCPUs (Intel Xeon), summing to 43 s.", "Our DFT code, r²SCAN+SOC single point with band energies (9 atoms, 48 k-points, bands at 11 k-points): 22 s on 4 vCPUs (Intel Xeon).", "Together these used 8.2 vCPU-minutes."]}}